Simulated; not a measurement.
{"formula": "Pt4AuP", "space_group": "C2/c", "property": "plasma frequency and Fermi velocity", "method": {"name": "r²SCAN", "program": "The DFT code and BoltzTraP2 26.3.1", "known_error": "In our tests on 28 metals, its plasma frequencies missed the measured ones by 13% in the median and were mostly too high, most of all in the magnets Fe and FeSn, at 1.7 and 2.6 times the measured."}, "notes": ["BoltzTraP2 interpolated the bands from 2261 irreducible k-points. The sums over the Fermi surface are at 300 K, without spin–orbit coupling. The plasma frequency is Drude's, unscreened. All electrons are taken to have one mean free path λ, which isn't calculated. Correlations that make electrons heavier are left out."], "values": {"plasma_frequency_eV": 3.72, "rms_fermi_velocity_1e5_m_per_s": 4.44, "resistivity_times_mean_free_path_1e-16_ohm_m2": 17.0, "lowest_plasma_frequency_eV": 3.03, "highest_plasma_frequency_eV": 4.28, "resistivity_times_mean_free_path_along_best_axis_1e-16_ohm_m2": 12.8, "resistivity_times_mean_free_path_along_worst_axis_1e-16_ohm_m2": 25.2}, "structure": {"cell": {"a": 12.821, "b": 5.698, "c": 5.355, "beta": 97.03}, "sites": [["Pt", "8f", 0.0959, 0.0525, 0.9251], ["Pt", "8f", 0.1801, 0.3952, 0.6064], ["Au", "4e", 0, 0.3837, 0.25], ["P", "4c", 0.25, 0.25, 0]], "relaxed_in": "r²SCAN", "starting_structure": "a calculated one from the Alexandria database"}, "ground_state": {"method": "r²SCAN", "program": "dft", "energy_above_hull_meV_per_atom": 81, "magnetic_order": "none"}, "notes_on_the_results": {"notes": ["The plasma frequency is 4.28 eV at 19° from the normal to the bc plane, 3.74 along b and 3.03 at 19° from c, with a root mean square of 3.72. On their own k-mesh, these sums have 0.43 states per eV and atom at the Fermi level.", "The resistivity times λ is 12.8 × 10⁻¹⁶ Ω m² at 15° from the normal to the bc plane, 17.2 along b and 25.2 at 15° from c, with a harmonic mean of 17.0."]}, "run_times": {"this_property": ["r²SCAN single point with band energies, 9 runs (12 atoms, 240 k-points): from 11 s (bands at 113 k-points) to 56 s (bands at 320 k-points) on 16 vCPUs, summing to 5.8 min.", "BoltzTraP2, band interpolation and Boltzmann transport, 4 runs (12 atoms, 7 bands): from 4 s (113 irreducible k-points) to 22 s (2,261 irreducible k-points) on 4 vCPUs (Intel Xeon), summing to 39 s.", "Together these used 95 vCPU-minutes."]}}